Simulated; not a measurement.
{"formula": "CuZn2", "space_group": "Pnma", "property": "electric field gradients and quadrupole couplings", "method": {"name": "r²SCAN", "program": "dft", "known_error": "In our tests on 74 crystals, 83 quadrupole couplings of various elements lay typically 10% from the measured ones, and within 25% four times in five, though small ones can be far off."}, "caution": "Some of these results are doubtful; see the notes after them.", "structure": {"cell": {"a": 4.6, "b": 4.239, "c": 7.936}, "sites": [["Cu", "4c", 0.1731, 0.25, 0.1662], ["Zn", "4c", 0.1528, 0.25, 0.8316], ["Zn", "4c", 0.1683, 0.25, 0.4927]], "relaxed_in": "r²SCAN", "starting_structure": "a calculated one from the Alexandria database"}, "values": {"sites": null}, "ground_state": {"method": "r²SCAN", "program": "dft", "energy_above_hull_meV_per_atom": 23, "magnetic_order": "none"}, "notes_on_the_results": {"notes": ["The gradients are for atoms at rest. Vzz is the tensor's principal value of largest size, in 10²¹ V/m², and η its asymmetry. C_Q is the size of eQVzz/h, for ⁶³Cu, which has spin 3/2 and Q = −220 mb (Stone, IAEA, INDC(NDS)-0833, 2021). A site's number counts its element's sites in the structure's order. None is given as a value, since a gradient at Cu didn't settle.", "The gradient at Cu didn't settle, since its Vzz of about −1.00 changes by 0.29 on a coarser mesh of k-points.", "Vzz at other sites: Zn1 −1.37 (with η = 0.90, so of unsure sign), Zn2 −0.61. Vzz at Zn2 is unsure, since it changes much with the k-points.", "At another element's site that isn't called unsure, a coarser mesh of k-points may change the gradient by up to a quarter, or by 0.04 × 10²¹ V/m² where it is small.", "The remaining notes are on the crystal's structure and ground state.", "Learned potentials relaxed some other structures of this formula and put them higher, and DFT didn't calculate them, so one may still be lower."]}, "run_times": {"this_property": ["r²SCAN single point with electric field gradients (12 atoms, 1,188 k-points): 20 s on 16 vCPUs (Intel Xeon).", "r²SCAN single point with electric field gradients (12 atoms, 576 k-points): 29 s on 4 vCPUs (Intel Xeon).", "Together these used 7.3 vCPU-minutes."]}}